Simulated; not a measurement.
{"formula": "CsSmS2", "space_group": "R-3m", "property": "relaxed structure and formation energy", "method": {"name": "r²SCAN+rVV10", "program": "our DFT code", "known_error": "On compounds with a large volume per atom in our tests, it missed measured formation enthalpies by 0.06 eV per atom and volumes by 1.7% on average. Its competing phases and elements may have used any of our builds. Put on one zero, their energies agreed within 0.13 meV per atom in nine of ten, but about one magnetic run in fifty ended in another state."}, "notes": ["A learned potential took the relaxation's first steps, and DFT finished it. No distortion of lower symmetry was looked for, except any that an order of spins or orbitals brings, so the crystal may be unstable against one.", "The hull is built from a list of measured and predicted phases of these elements, in the same method. Most of those were relaxed by a learned potential and then loosely by DFT, which in a few left the potential's cell as it was.", "The formation energy is relative to bcc Cs, rhombohedral Sm and orthorhombic S₈.", "Sm is calculated as trivalent, with its 4f electrons held in the core, so their moment and levels are left out. Its PAW file is pslibrary's, regenerated with an added f projector that was set by agreement with VASP.", "Holding 4f in the core leaves false steps in formation energy from one lanthanide to the next. The energy above the hull mostly cancels these steps. A frozen 4f shell overstates the lanthanides' contraction. In our r²SCAN tests against measured cells, insulators' volumes were typically 2% too large with Pr or Nd and 1 to 2% too small with Dy to Tm, against 0.5% too large with Y, La or Lu. Sm's empty 4f level may really lie below the conduction band, and narrow the gap.", "The gap in r²SCAN+rVV10 is usually too narrow, unless a real 4f level lies inside it."], "caution": "Some of these results are doubtful; see the notes after them.", "values": {"formation_energy_eV_per_atom": -2.155, "energy_above_hull_meV_per_atom": 0, "band_gap_eV": 2.39, "gap_is_direct": false, "least_direct_gap_eV": 2.84, "density_g_per_cm3": 4.82, "volume_Å3_per_atom": 29.93, "magnetic_order_without_4f_moments": "none", "dimensions_of_bonding": 3, "is_polar": false, "nearest_neighbours_Å": {"Sm–S": 2.82, "Cs–S": 3.48}, "neighbours": {"Cs": "6 S at 3.48 Å", "Sm": "6 S at 2.82 Å [SmS₆ octahedron, angles 86 to 94°]", "S": "3 Sm at 2.82 Å and 3 Cs at 3.48 Å"}, "lowest_mixture_of_other_formulas": [{"formula": "Sm2S3", "space_group": "Pnma", "share_of_atoms": 0.625, "formation_energy_eV_per_atom": -2.435, "structure_is_from": "the Materials Project"}, {"formula": "Cs2S", "space_group": "Pnma", "share_of_atoms": 0.375, "formation_energy_eV_per_atom": -1.279, "structure_is_from": "the Materials Project"}], "energy_above_that_mixture_meV_per_atom": -153}, "structure": {"cell": {"a": 4.146, "c": 24.129}, "sites": [["Cs", "3a", 0, 0, 0], ["Sm", "3b", 0, 0, 0.5], ["S", "6c", 0, 0, 0.2288]], "relaxed_in": "r²SCAN+rVV10", "before_relaxation": {"source": "a calculated one from the Materials Project", "space_group": "R-3m", "cell": {"a": 4.173, "c": 24.315}, "sites": [["Cs", "3a", 0, 0, 0], ["Sm", "3b", 0, 0, 0.5], ["S", "6c", 0, 0, 0.2283]]}}, "notes_on_the_results": {"notes": ["Through its 6 S, Sm shares edges with 6 Sm. That count leaves out Cs.", "Another structure of this formula, one built by analogy with a form of CsGdS₂, in space group P6_3/mmc, lies 3 meV per atom below the crystal, which counts as a tie, and has nearly the same volume.", "The relaxed crystal is itself among the listed phases, one from the Materials Project, and the Materials Project or the COD lists a sample in its space group.", "No moments survive from a start with parallel spins.", "The band gap is indirect, from Γ to the zone-boundary point k = (0, 0.5, 1). The least direct gap lies at the zone-boundary point k = (0, 0.5, 1). Here k is in the reciprocal axes of the conventional cell."]}, "run_times": {"relaxation_and_ground_state": ["Our DFT code, r²SCAN+rVV10 single point, 2 runs (4 atoms): 7 s (100 k-points, spin-polarised) and 7 s (392 k-points) on 4 vCPUs (AMD EPYC).", "Our DFT code, r²SCAN+rVV10 relaxation (4 atoms, 100 k-points, 5 steps): 8 s on 4 vCPUs (AMD EPYC).", "Our DFT code, r²SCAN+rVV10 single point with band energies, 2 runs (4 atoms, 100 k-points): 4 s (bands at 8 k-points) and 6 s (bands at 50 k-points) on 4 vCPUs (AMD EPYC).", "Together these used 2.1 vCPU-minutes."]}}